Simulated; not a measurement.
{"formula": "TlInF2", "space_group": "P4mm", "property": "Bader charges", "method": {"name": "r²SCAN+rVV10, with Bader's analysis of the density", "program": "our DFT code", "known_error": "In our tests on over 100 crystals, our DFT code's and VASP's mean charges of an element differed by 0.01 e in the median, and by about 0.3 e at most, in perchlorates, where our DFT code's match a calculation with all the electrons."}, "notes": ["A Bader charge is not an oxidation state: in a salt it's usually smaller, and in an alloy it also counts how the atoms share the space.", "Our own script averages the atoms' charges, and gives any maximum of the density on a bond between two like atoms of a non-metal or metalloid to those atoms.", "The values leave out spin–orbit coupling.", "The remaining notes are on the crystal's structure and ground state.", "Without spin–orbit coupling, the gap in r²SCAN+rVV10 of a halide of Tl or Pb is typically about 10% too narrow.", "With spin–orbit coupling a gap in r²SCAN+rVV10 is usually too narrow, so it needn't be nearer the real one than the gap without."], "structure": {"cell": {"a": 3.962, "c": 5.141}, "sites": [["Tl", "1a", 0, 0, 0], ["In", "1b", 0.5, 0.5, 0.4302], ["F", "2c", 0.5, 0, 0.6601]], "relaxed_in": "r²SCAN+rVV10", "starting_structure": "a calculated one from the Alexandria database"}, "values": {"mean_charges_e": {"Tl": 0.66, "In": 0.95, "F": -0.81}, "mean_basin_volumes_Å3": {"Tl": 28.7, "In": 24.2, "F": 13.9}}, "ground_state": {"method": "r²SCAN+rVV10", "program": "our DFT code", "energy_above_hull_meV_per_atom": 44, "magnetic_order": "none"}, "run_times": {"this_property": ["Our DFT code, r²SCAN+rVV10 single point with Bader charges (4 atoms, 490 k-points): 12 s on 4 vCPUs (Intel Xeon)."]}}